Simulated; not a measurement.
{"formula": "Sr2GeF8", "space_group": "C2/m", "property": "Seebeck coefficient against doping and temperature", "of": {"carriers": "electrons"}, "method": {"name": "Boltzmann equation at a constant relaxation time, on HSE06's bands with spin–orbit coupling, as our own script fitted them to its levels and r²SCAN's", "program": "The DFT code and BoltzTraP2 26.3.1", "known_error": "In our only tests with gaps over 1 eV in r²SCAN, on three oxides and TiCoSb, whose gaps reach 2.2 eV, it fell short of all 14 measured coefficients, typically by a third."}, "notes": ["BoltzTraP2 interpolated the bands from 228 k-points that symmetry leaves distinct, and misses further points near the edges by about 1 meV.", "Each mass is that of one parabolic band with as many electrons and the same conductivity or Seebeck coefficient.", "The values without an axis are for grains of all orientations side by side. In so low a symmetry the axes are the conductivity's principal ones, which are found anew at each doping and temperature.", "While one sign of carrier conducts, the coefficient depends on how the relaxation time changes with energy, and not on its length. The second set of values has scattering in proportion to the density of states, which in doped crystals missed measurements by more, nearly always falling short, and sometimes had the wrong sign.", "The highest power factor is sought among the dopings of 10¹⁷ to 10²¹ per cm³ that give the coefficient the carriers' own sign, and leave the Fermi level within 0.5 eV of the gap.", "Doping only moves the Fermi level in the static crystal's bands, which is crude at 10²¹ per cm³. Phonon drag and polarons are left out, and whether the crystal can be so doped or so heated isn't calculated.", "The remaining notes are on the crystal's structure and ground state.", "The gap of a halide in r²SCAN is typically 25 to 35% too narrow, by our tests."], "structure": {"cell": {"a": 9.854, "b": 7.479, "c": 4.677, "beta": 109.62}, "sites": [["Sr", "4i", 0.336, 0, 0.644], ["Ge", "2a", 0, 0, 0], ["F", "4i", 0.111, 0, 0.7727], ["F", "4i", 0.4069, 0, 0.1931], ["F", "8j", 0.1172, 0.1695, 0.242]], "relaxed_in": "r²SCAN", "starting_structure": "a calculated one from the Alexandria database"}, "values": {"net_doping_per_cm3": [1e+18, 1e+19, 1e+20, 1e+21], "seebeck_coefficient_microvolt_per_K": {"300 K": [-439, -246, -87, -21], "600 K": [-529, -333, -152, -42], "900 K": [-583, -386, -197, -62]}, "seebeck_coefficient_with_scattering_by_density_of_states_microvolt_per_K": {"300 K": [-388, -200, -59, -7], "600 K": [-479, -284, -110, -14], "900 K": [-531, -334, -149, -22]}, "seebeck_coefficient_by_axis_microvolt_per_K": {"best conducting": {"300 K": [-440, -246, -88, -22], "600 K": [-530, -334, -153, -43], "900 K": [-585, -387, -199, -64]}, "second": {"300 K": [-439, -246, -88, -22], "600 K": [-530, -334, -153, -44], "900 K": [-584, -387, -199, -64]}, "third": {"300 K": [-438, -244, -86, -18], "600 K": [-526, -330, -148, -36], "900 K": [-578, -381, -192, -53]}}, "conductivity_over_relaxation_time_1e18_per_ohm_m_s": {"300 K": [0.043, 0.43, 4.2, 34], "600 K": [0.042, 0.42, 4.1, 33], "900 K": [0.04, 0.4, 3.9, 33]}, "conductivity_over_relaxation_time_by_axis_1e18_per_ohm_m_s": {"best conducting": {"300 K": [0.053, 0.53, 5.2, 43], "600 K": [0.052, 0.52, 5.1, 43], "900 K": [0.05, 0.5, 4.9, 42]}, "second": {"300 K": [0.044, 0.44, 4.3, 36], "600 K": [0.043, 0.43, 4.2, 35], "900 K": [0.042, 0.42, 4.1, 35]}, "third": {"300 K": [0.032, 0.32, 3.0, 22], "600 K": [0.031, 0.3, 2.9, 22], "900 K": [0.029, 0.29, 2.8, 21]}}, "fermi_level_above_the_conduction_band_bottom_eV": {"300 K": [-0.07, 0.0, 0.11, 0.49], "600 K": [-0.19, -0.06, 0.09, 0.48], "900 K": [-0.33, -0.15, 0.06, 0.47]}, "conductivity_mass_in_electron_masses": {"300 K": [0.65, 0.66, 0.68, 0.84], "600 K": [0.67, 0.68, 0.69, 0.85], "900 K": [0.7, 0.7, 0.72, 0.87]}, "seebeck_mass_in_electron_masses": {"300 K": [0.65, 0.65, 0.66, 0.7], "600 K": [0.66, 0.66, 0.67, 0.7], "900 K": [0.67, 0.67, 0.67, 0.7]}, "highest_power_factor_over_relaxation_time_1e10_W_per_m_K2_s": {"300 K": 3.4, "600 K": 9.4, "900 K": 17}, "doping_at_that_power_factor_per_cm3": {"300 K": 5e+19, "600 K": 1e+20, "900 K": 2e+20}, "seebeck_coefficient_at_that_power_factor_microvolt_per_K": {"300 K": -129, "600 K": -136, "900 K": -137}, "gap_of_these_bands_eV": 7.71}, "ground_state": {"method": "r²SCAN", "program": "dft", "energy_above_hull_meV_per_atom": 22, "magnetic_order": "none"}, "notes_on_the_results": {"notes": ["The bands are r²SCAN's, corrected by a fit to HSE06's own levels at 46 k-points. Near the edges the fit misses a point that is left out of it by about 1 meV, on average.", "The bands have a gap of 7.71 eV, against a gap of 6.30 eV in r²SCAN with spin–orbit coupling.", "Within 0.3 eV of their bottom, the conduction bands have minima at Γ (one valley)."]}, "run_times": {"this_property": ["r²SCAN+SOC single point with band energies, 5 runs (11 atoms, 60 k-points): from 9 s (bands at 12 k-points) to 27 s (bands at 138 k-points) on 16 vCPUs (Intel Xeon), summing to 81 s.", "Gaussian-process model of a hybrid's correction to the bands, 3 runs: 2 to 3 s each on 4 vCPUs (AMD EPYC), summing to 7 s.", "HSE06+SOC single point with band energies, 2 runs (11 atoms, 30 k-points, light settings): 1.7 min (bands at 15 k-points) and 2.4 min (bands at 19 k-points) on 16 vCPUs (Intel Xeon).", "BoltzTraP2, band interpolation and Boltzmann transport (11 atoms, 9 bands, 228 irreducible k-points): 8 s on 4 vCPUs (AMD EPYC).", "BoltzTraP2, band interpolation and search for valleys (11 atoms, 9 bands, 228 irreducible k-points): 4 s on 4 vCPUs (AMD EPYC).", "Together these used 89 vCPU-minutes."]}}